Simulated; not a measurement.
{"series": "Mo(N(CH3)2)4* → Mo(N(CH3)2)3* + N(CH3)2*, on the clean faces of conductors", "what_changes": "the face", "about": "These values are gathered from the members' own records, and the series may have further members that aren't given here. A pair of members is compared in the methods that have both. The methods disagree on it if two put it in opposite orders, each by more than any stated margin, and it's otherwise too close to tell if one is within that margin. Signs are counted likewise. A percentage is null where the mean size is within the margin. Agreement between methods doesn't show that they're right.", "quantities": [{"quantity": "the reaction's energy, in eV", "methods_and_checks": ["Plane-wave PAW DFT. rev-vdW-DF2 made the structures and vibrations, from starts that learned potentials proposed, and r²SCAN+rVV10, optB88-vdW and RPBE are single points on those structures. optB88-vdW is close kin to rev-vdW-DF2, so their agreement shows little, and RPBE has no dispersion, so it binds large fragments too weakly. A star marks what is adsorbed. Each fragment is alone in its cell on a clean face, where a film that grows is crowded and rough. Energies are electronic, with no zero-point energy unless they say so. Against 9 binding energies of H, O and small molecules on Ru, Rh and Ir, derived from measurements, the mean absolute error was 0.33 eV (29% of the mean size) in rev-vdW-DF2, 0.49 (43%) in r²SCAN+rVV10, 0.33 (29%) in optB88-vdW and 0.29 (25%) in RPBE. In rev-vdW-DF2, all of them were too strong. RPBE's error is mostly that of NH₃ and two alkanes, which it binds too weakly or not at all. In rev-vdW-DF2, 7 differences between them of over 0.2 eV (0.61 on average) were 25% off, and 100% had the right sign. So rev-vdW-DF2 missed our pass mark (0.2 eV and 25%, with differences under 50% off and 85% right in sign). Trends between faces are barely tested. No measured case had a halogen, a precursor or a large ligand, or was on Mo or a compound. In all 26 whole reactions that were checked against tabulated enthalpies (of metal halides, carbonyls and RuO₄), all four methods put the way from the gaseous precursor to the film too far uphill, by a mean 1.6 to 1.9 eV a molecule (47% to 57% of the mean size). Their spread doesn't show this error, and how it's shared among the steps is unknown."], "members": [{"member": "Mo(110)", "rev-vdW-DF2": -1.55, "r²SCAN+rVV10": -1.57, "optB88-vdW": -1.57, "RPBE": -2.1}, {"member": "Mo(111)", "rev-vdW-DF2": -3.11, "r²SCAN+rVV10": -3.28, "optB88-vdW": -3.07, "RPBE": -3.34}, {"member": "Mo(321)", "rev-vdW-DF2": -2.25, "r²SCAN+rVV10": -2.41, "optB88-vdW": -2.2, "RPBE": -2.38}, {"member": "Mo₃Si(110)", "note": "Mo(N(CH3)2)4* is taken as it lands from the gas, with no full bond from its Mo to the slab. A form with one may be much lower, and may be the one in which it lands on another face. ", "rev-vdW-DF2": -3.2, "r²SCAN+rVV10": -3.18, "optB88-vdW": -3.08, "RPBE": -1.55}, {"member": "Mo₅Si₃(110)", "rev-vdW-DF2": -1.63, "r²SCAN+rVV10": -1.6, "optB88-vdW": -1.4, "RPBE": -0.83}, {"member": "hexagonal MoSi₂(10-11)", "rev-vdW-DF2": -1.49, "r²SCAN+rVV10": -1.71, "optB88-vdW": -1.37, "RPBE": -1.63}, {"member": "tetragonal MoSi₂(110)", "rev-vdW-DF2": -0.58, "r²SCAN+rVV10": -0.42, "optB88-vdW": -0.62, "RPBE": -1.18}, {"member": "tetragonal MoSi₂(112)", "rev-vdW-DF2": -2.41, "r²SCAN+rVV10": -2.62, "optB88-vdW": -2.32, "RPBE": -2.77}, {"member": "β-Mo₂N(001)", "note": "Mo(N(CH3)2)4* has a moment in r²SCAN+rVV10 that differs from rev-vdW-DF2's by over 2 μB, so that energy may include the slab's own magnetism.", "rev-vdW-DF2": -1.5, "r²SCAN+rVV10": -1.14, "optB88-vdW": -1.52, "RPBE": -1.81}]}, {"quantity": "the barrier, as the rise from the reactants to the highest of them, the top and the products, in eV"}]}